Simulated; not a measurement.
{"material": "amorphous Sb₁₇Ge₅Se₅₅Te₂₃", "family": "selector and phase-change alloys", "design": {"base": "Se", "second": "Sb", "second_percent": 17, "third": "Ge", "third_percent": 5, "fourth": "Te", "fourth_percent": 23}, "nominal_atomic_percent": {"Ge": 5.0, "Sb": 17.0, "Se": 55.0, "Te": 23.0}, "method": "One cell of this glass. A learned potential (a NEP) made a melt of about 100 atoms at 1400 K. The DFT code then cooled it on r²SCAN+rVV10's own forces, from 1200 to 300 K at 14 K/ps under 0.3 GPa, at Γ, with large-core PAW datasets, a cutoff of 300 eV, a smearing of 0.15 eV, steps of 10 fs and a loose convergence of the electrons. It then relaxed the atoms and the volume at 0 K, with its usual datasets. One cell's values scatter about the glass's. The load was chosen to bring six trial glasses near their measured densities when a learned potential cooled them. So fast a quench leaves more disorder than a real glass has, and the composition may really crystallise or unmix. The DFT code calculated the cells in r²SCAN+rVV10 at Γ, without spin. A cell counts as relaxed if no force is over 0.15 eV/Å. A learned potential proposes how the ions follow a strain or a field, and directions in which it slides are pinned. That can leave one cell's modulus a fifth too high. The moduli are Voigt's averages, an upper bound. Neighbours are counted within 0.4 Å of the sum of their covalent radii but not across four-membered rings, and their means are over the atoms. The mean bond length averages each kind of bond's median. The formation energy is from the elements' crystals, in the same build and at the same cutoff but on their own k-meshes, with no correction. The electrons' responses are plain r²SCAN's. ε∞ and the Born charges are by perturbation theory, on a shifted 2×2×2 mesh. The spectrum is the DFT code's, of independent electrons on a 2×2×2 mesh, with the empty bands raised by HSE06's shift. Tauc's line is fitted where α is 100,000 to 400,000 per cm. The index is at 1550 nm, from that spectrum alone. The index leaves out the defects' absorption, below the Tauc gap or under 0.25 eV in r²SCAN. From that cut up to the foot of the range of Tauc's fit, or to 0.2 eV above the cut if that is higher, ε₂ is capped by a curve of Tauc's form, (1 − cut/E)², which is scaled to meet the spectrum there, so that ε₂ falls to zero with no step. That shape is a choice. The cut, and the share of ε₂ that the cap keeps, are the whole glass's. A nearly gapless cell's index can be a fifth from the others'. In plain r²SCAN this cell's gap is 1.11 eV at Γ, but 1.00 eV on the spectrum's mesh, so a gap at Γ overstates its band gap.", "check_against_measurements": "None of these values has been checked against measurements.", "atoms_in_the_cell": {"Ge": 5, "Sb": 16, "Se": 53, "Te": 22}, "density_g_per_cm3": 4.891, "youngs_modulus_gpa": null, "mean_coordination": 2.333, "mean_bond_length_angstrom": 2.577, "formation_energy_ev_per_atom": -0.052, "static_dielectric_constant": 17.114, "refractive_index": 3.128, "tauc_gap_ev": 1.288, "bulk_modulus_gpa": null, "shear_modulus_gpa": null, "electronic_dielectric_constant": 9.631, "hse06_gap_between_levels_at_gamma_ev": 1.541, "failures": [], "structure_relaxed_by_dft": {"cubic_cell_side_angstrom": 14.672, "positions_angstrom": {"Ge": [[10.011, 10.336, 8.922], [1.258, 7.025, 10.713], [12.577, 8.012, 4.567], [6.679, 2.66, 5.67], [0.406, 9.867, 4.13]], "Sb": [[6.745, 11.329, 1.051], [10.182, 0.224, 3.891], [1.496, 1.072, 13.39], [4.613, 1.714, 10.641], [5.278, 3.042, 1.627], [6.912, 13.854, 4.432], [4.586, 7.798, 8.726], [14.43, 4.012, 9.406], [5.213, 6.045, 13.82], [7.393, 8.828, 11.087], [13.437, 1.479, 5.943], [7.958, 2.411, 12.815], [13.634, 11.899, 8.974], [12.228, 9.248, 11.688], [4.989, 7.228, 4.923], [0.477, 3.263, 2.055]], "Se": [[1.804, 12.932, 11.984], [14.423, 10.309, 10.826], [6.222, 13.794, 1.852], [5.508, 2.822, 13.698], [7.563, 4.309, 4.149], [6.726, 6.285, 6.565], [1.669, 12.812, 6.22], [11.748, 10.075, 7.307], [7.843, 2.736, 2.341], [12.278, 5.271, 6.553], [14.627, 8.203, 5.783], [2.1, 3.344, 0.05], [5.484, 12.011, 5.589], [11.237, 13.342, 5.743], [11.794, 2.281, 4.098], [9.245, 11.465, 0.349], [11.843, 1.877, 7.987], [10.791, 11.344, 10.906], [1.39, 0.688, 9.038], [1.782, 1.396, 3.404], [14.647, 7.415, 12.737], [14.236, 0.241, 0.252], [8.414, 11.939, 8.157], [3.064, 0.062, 0.501], [3.681, 8.835, 6.516], [1.432, 5.382, 3.205], [4.414, 1.421, 8.114], [5.195, 1.122, 4.606], [5.316, 5.64, 1.69], [9.156, 4.035, 9.081], [13.025, 9.7, 2.917], [4.895, 9.799, 12.84], [11.802, 13.469, 2.41], [7.709, 6.039, 13.078], [6.634, 8.803, 3.597], [14.262, 3.947, 6.03], [12.421, 5.027, 14.221], [12.484, 3.726, 11.255], [8.952, 5.836, 1.206], [6.647, 6.339, 10.889], [12.229, 5.939, 3.419], [5.878, 9.964, 9.301], [0.01, 12.135, 4.719], [1.384, 11.433, 8.098], [9.179, 8.17, 9.209], [7.074, 1.011, 10.769], [8.329, 1.308, 6.63], [5.213, 8.531, 0.15], [1.993, 2.361, 5.534], [12.274, 10.148, 14.129], [6.384, 11.67, 13.15], [2.818, 8.761, 10.415], [12.519, 1.535, 13.895]], "Te": [[10.236, 13.757, 8.047], [13.945, 14.565, 10.151], [0.045, 11.156, 14.564], [10.828, 5.421, 10.341], [8.652, 0.122, 14.355], [3.771, 11.745, 2.707], [14.044, 6.776, 8.973], [7.455, 10.324, 5.464], [5.356, 3.97, 7.493], [10.064, 11.636, 2.749], [10.496, 3.768, 0.64], [2.612, 9.26, 2.903], [10.41, 8.254, 5.983], [10.86, 0.005, 12.705], [3.297, 13.797, 10.217], [3.255, 4.538, 4.851], [2.186, 4.609, 10.796], [12.705, 7.076, 1.137], [10.221, 3.429, 6.708], [10.138, 7.942, 0.39], [2.992, 12.207, 0.001], [1.312, 8.659, 14.59]]}}, "notes_on_the_results": {"why_null": "Values of youngs_modulus_gpa, bulk_modulus_gpa and shear_modulus_gpa that aren't known to be sound are left out."}, "run_times": ["melt and quench on a learned NEP in LAMMPS, and an anneal on PET-MAD-S 1.6, of which only 4 hot melts are used here, 6 runs (96 to 104 atoms): 646 to 1,484 s each on 4 vCPUs (AMD EPYC, Intel Xeon).", "r²SCAN+rVV10 dynamics in the DFT code, for one of a quench's four stages, 16 runs (96 to 104 atoms): 221 to 406 s each on one H100.", "r²SCAN+rVV10 relaxation, 4 runs (96 to 104 atoms): 124 to 329 s each on 8 vCPUs (AMD EPYC).", "r²SCAN optical spectrum and HSE06 levels in the DFT code, 4 runs (96 to 104 atoms): 156 to 316 s each on 16 vCPUs (AMD EPYC, Intel Xeon).", "r²SCAN+rVV10 elastic constants in the DFT code, with the ions' moves proposed by the learned potential PET-MAD-S 1.6, 4 runs (96 to 104 atoms): 181 to 295 s each on 16 vCPUs (AMD EPYC, Intel Xeon).", "r²SCAN response to a field in the DFT code, 4 runs (96 to 104 atoms): 23 to 32 s each on one H100.", "r²SCAN+rVV10 force constants in the DFT code, along moves proposed by the learned potential PET-MAD-S 1.6, 4 runs (96 to 104 atoms): 176 to 286 s each on 16 vCPUs (AMD EPYC, Intel Xeon)."]}